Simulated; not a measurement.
{"film": "amorphous In–Ga–Zn oxide (In:Ga:Zn = 5:1:6)", "defect": "an oxygen vacancy", "method": "Plane-wave PAW DFT in VASP 6.6.1, with the potentials In_d, Ga_d_GW, Zn, O and H, at 450 eV, in a periodic amorphous cell of about 72 metal atoms, made self-consistent at the one k-point (¼, ¼, ¼). Each run begins with a rough one in PBEsol, which in a charged cell gives a BRMIX warning, as it starts from neutral atoms. Every run is a single point at a structure that r²SCAN relaxed in our DFT code, in a cell that a learned potential had quenched. A defect's structure is a minimum from a search about one site. It needn't be the lowest there, nor its charge the stable one. The cell has one defect for about 100 O, and a uniform background cancels any charge. Its O are matched to the perfect film's by the least movement, which also names any vacant site, and a distance from the defect is from the nearest of that site and its H. r²SCAN and LAK are meta-GGAs, and HSE06 is a screened hybrid. A shift is a core electron's binding energy, as XPS sees it, less its element's mean in the perfect cell. An initial-state shift has no hole, and is that of the depth of r²SCAN's 1s level, for the metals too. A shift with the hole comes from the cost in total energy of taking an electron from one atom's O 1s, In 3d, Ga 2p or Zn 2p shell and out of the cell, while the valence electrons relax, without spin, and the atoms and the other core electrons are held. That cost less the 1s level's depth is set against its mean over eight O, or two atoms of that metal, drawn at random from the perfect cell, and the difference is added to the initial-state shift. A defect's cell is aligned with the perfect one on the levels of the half of the atoms that lie furthest from the defect. The atoms described are any hydroxyl's O, the nearest metal to any H on metal and, where electrons are trapped, the nearby metal or pair of metals whose spheres gain most s electrons in r²SCAN. Beside an H, those must also match the metals that hold the electrons in our DFT code. If that leaves no O or no metal, the most changed one is added, which is that within 4 Å whose 1s level the defect moves most, up or down. In, Ga and Zn count as bonded to O within 2.65, 2.35 and 2.5 Å, and to H within 2.45, 2.2 and 2.25, and H to O within 1.3.", "film's_making": "The film is modelled by 7 cubic, periodic and stoichiometric cells of 162 atoms, with no surface and no hydrogen of their own. A learned potential cooled each from a melt, at 10 K/ps from 1,900 to 700 K, at no pressure. 1 more of this film's cells was dropped for beginning to crystallise. r²SCAN relaxed the cells to zero pressure, though a cube keeps a shear stress of about 1 GPa, and aged them: it put a vacancy (neutral, and +2) or a proton at each O, or a hydride beside each metal atom, relaxed, undid that and relaxed again, and kept any form that was over 0.04 eV lower with no O–O or metal–metal bond. A wider search can still find lower ones. A sputtered or ALD film isn't made so, and its structure may differ.", "known_errors": "An initial-state shift can have the wrong sign beside a defect: in our first 450 or so defects, r²SCAN's hole added 0.4 to 1.0 eV at a hydroxyl, and took 0.3 to 1.0 eV from a metal with trapped electrons, 0.2 ± 0.1 from a hydride's metal and 0.1 ± 0.2 from an O beside a vacancy. Beside a charged defect that was alone, with no free carriers, the shifts would be roughly 0.2 eV higher for each positive charge and lower for each negative one, which can be 100% of them, and that isn't added. The few drawn atoms leave the zero of the shifts with a hole unsure by about 0.04 eV, or 8% of a shift of 0.5 eV. In five defects' cells, a cutoff of 600 eV or four k-points moved r²SCAN's shifts by at most 0.01 eV, or 2% of their mean size. Between gases, such shifts were within about 5% of those of PySCF with all electrons, though each metal had only two or three gases. No larger cell was tried, and no second code has repeated a film.", "lab_check": "Against hydroxyls' measured O 1s shifts in eight crystalline hydroxides and oxyhydroxides, r²SCAN's were 14% (0.16 eV) off on average, mostly too small, which passes our bar of 25%. LAK's and HSE06's were 12% off. In amorphous InGaZnO₄, ZnGa₂O₄ and ZnAl₂O₄, seven separations of O 1s from a metal's line, less the same in that metal's own oxide, were 92% (0.23 eV) off in r²SCAN, which misses that bar, though the sources themselves scatter by 0.1 to 0.3 eV. The shifts of metal–metal bonds in GaSe and InSe had the right sign and were 33% too small, but are too few for a test. No shift at a vacancy or a hydride was checked.", "series": "XPS shifts: oxygen vacancies in amorphous In–Ga–Zn oxide (In:Ga:Zn = 5:1:6)", "cell": {"name": "cell 1, site 138", "atoms_with_no_defect": "In30 Ga6 Zn36 O90", "side_Å": 12.66, "film's_density_g/cm³": 6.14}, "charge": "0", "metals_about_the_vacant_site_in_the_perfect_film": "InGaZn", "atoms_within_4_Å_of_the_defect_or_described_below,_by_their_numbers_in_this_cell,_xyz_in_Å": "the vacant site: 0.00 0.00 0.00; Ga 30: 0.04 0.70 -1.35; Zn 37: -1.57 -0.69 0.03; In 14: 1.91 0.37 1.41; O 123: 2.40 -1.20 0.22; O 106: 0.35 0.52 2.72; O 124: 1.92 1.09 -1.74; O 93: -1.55 -2.39 -1.03; O 160: -0.24 2.64 -1.49; O 156: -1.25 0.19 -2.78; O 84: -2.20 -1.51 1.75; Zn 38: -0.94 -0.82 2.97; O 154: 1.70 2.44 1.28; O 105: -3.26 0.18 -0.57; In 21: 3.30 -0.64 -1.61; Zn 53: -1.66 -1.77 -2.85; In 20: 1.59 3.36 -0.61; In 2: -0.18 -3.82 -0.54; O 158: 1.89 -2.01 -2.74; Zn 44: -1.93 3.39 -0.44; Zn 48: -3.08 1.07 -2.26", "about_this_form": ["In r²SCAN this form's highest filled level lies 0.3 to 0.7 eV under the conduction edge. "], "atoms": [{"line": "O 1s of atom 156", "is": "the most changed O within 4 Å", "neighbours_(and_how_many_O_each_metal_has)": "Zn at 1.96 Å (4 O), Ga at 1.99 Å (3 O), Zn at 2.00 Å (4 O), Zn at 2.09 Å (4 O)", "from_the_defect_Å": 3.05, "in_the_perfect_film": "Ga at 1.88 Å (4 O), Zn at 2.00 Å (4 O), Zn at 2.01 Å (4 O), Zn at 2.18 Å (4 O)", "moved_from_there_Å": 0.1, "initial-state_shift_in_r²SCAN_eV": 0.36, "of_which_the_change_from_the_perfect_film_eV": -0.42, "shift_with_the_hole_eV": {"r²SCAN": 0.25, "LAK": 0.23, "HSE06": 0.23}}, {"line": "Ga 2p of atom 30", "is": "a metal with a share of the trapped electrons", "neighbours": "O at 1.96, 1.97 and 1.99 Å; nearest metal Zn at 2.54 Å", "from_the_defect_Å": 1.52, "in_the_perfect_film": "O at 1.81, 1.85, 1.88 and 1.90 Å; nearest metal Zn at 3.08 Å", "moved_from_there_Å": 0.35, "s_electrons_gained_in_r²SCAN": 0.14, "initial-state_shift_in_r²SCAN_eV": 0.2, "of_which_the_change_from_the_perfect_film_eV": 0.09, "shift_with_the_hole_eV": {"r²SCAN": -0.31, "LAK": -0.31, "HSE06": -0.36}}, {"line": "Zn 2p of atom 37", "is": "a metal with a share of the trapped electrons", "neighbours": "O at 1.99, 2.00 and 2.01 Å; nearest metal Ga at 2.54 Å", "from_the_defect_Å": 1.72, "in_the_perfect_film": "O at 1.95, 1.96, 1.98 and 2.00 Å; nearest metal Zn at 2.96 Å", "moved_from_there_Å": 0.25, "s_electrons_gained_in_r²SCAN": 0.04, "initial-state_shift_in_r²SCAN_eV": 0.35, "of_which_the_change_from_the_perfect_film_eV": 0.66, "shift_with_the_hole_eV": {"r²SCAN": -0.2, "LAK": -0.26, "HSE06": -0.24}}], "other_atoms_within_4_Å": {"columns": "the atom (and its neighbours), its distance from the defect in Å, its initial-state shift in r²SCAN, and the change in that from the perfect film, in eV", "rows": ["In 14 (4 O, was 5 O) 2.40 -0.11 0.16", "O 123 (In3, was In4) 2.69 -0.16 -0.15", "O 106 (In2Zn) 2.79 -0.27 -0.03", "O 124 (In2GaZn, was InGaZn) 2.81 0.17 -0.05", "O 93 (InZn2) 3.02 -0.09 -0.16", "O 160 (InGa2Zn) 3.04 0.63 -0.17", "O 84 (Zn4) 3.19 0.21 -0.01", "Zn 38 (3 O) 3.23 0.52 -0.09", "O 154 (In4) 3.24 -0.14 0.03", "O 105 (InZn3) 3.32 -0.07 -0.15", "In 21 (6 O) 3.72 0.04 -0.02", "Zn 53 (4 O) 3.74 0.04 -0.09", "In 20 (6 O, was 5 O) 3.76 0.17 -0.10", "In 2 (4 O) 3.86 -0.12 -0.15", "O 158 (In2Ga) 3.88 0.10 -0.15", "Zn 44 (4 O) 3.93 -0.01 -0.23", "Zn 48 (4 O) 3.96 -0.06 -0.21"]}, "initial-state_shifts_in_r²SCAN_of_the_cell's_89_O": {"mean_change_from_the_perfect_film_of_the_10_within_4_Å_eV": -0.13, "greatest_eV": {"here": 0.94, "at_the_same_sites_in_the_perfect_film": 1.07}, "number_over_+0.8_eV": {"here": 1, "at_the_same_sites_in_the_perfect_film": 1}}, "mean_seconds_for_one_hole_on_16_vCPUs,_with_the_last_two_starting_from_r²SCAN's_orbitals": {"the start in PBEsol": 237, "r²SCAN": 382, "LAK": 486, "HSE06": 2963}, "run_times": ["r²SCAN ground state, with core levels and field gradients, in VASP, 2 runs (161 to 162 atoms): 756 to 877 s each on 16 vCPUs (AMD EPYC).", "single points with a core hole in r²SCAN, then LAK, then HSE06, in VASP, 3 runs (161 atoms): 3,611 to 4,789 s each on 16 vCPUs (AMD EPYC, Intel Xeon).", "LAK ground state, with core levels and field gradients, in VASP (161 atoms): 714 s on 16 vCPUs (AMD EPYC).", "HSE06 ground state, with core levels and field gradients, in VASP (161 atoms): 3,076 s on 16 vCPUs (AMD EPYC)."]}